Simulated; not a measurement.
{"formula": "MnAlSi", "space_group": "I4mm", "property": "spontaneous polarisation and its reversal", "method": {"name": "r²SCAN, with a search for a non-polar structure from which the Berry phase could be followed, at 0 K", "program": "The DFT code, with our own scripts for that search", "known_error": "The error of these figures isn't known, since our tests against measurement counted no such run."}, "notes": ["References were sought only in the crystal's primitive cell. An antipolar order that needs a larger cell wasn't tried, and could lie far lower, even below the crystal.", "The search can miss a real ferroelectric, as in our tests it did NaNO₂, which reverses by turning its groups.", "The remaining notes are on the crystal's structure and ground state.", "In an intermetallic compound, boride, carbide or silicide of a transition metal, the gap in r²SCAN can be too wide as well as too narrow."], "caution": "Some of these results are doubtful; see the notes after them.", "structure": {"cell": {"a": 2.998, "c": 7.925}, "sites": [["Mn", "2a", 0, 0, 0], ["Al", "2a", 0, 0, 0.3272], ["Si", "2a", 0, 0, 0.6419]], "relaxed_in": "r²SCAN", "starting_structure": "a calculated one from the Alexandria database"}, "values": {"spontaneous_polarisation_μC_per_cm2": null, "switching_barrier_upper_bound_meV_per_atom": null, "polar_well_depth_upper_bound_meV_per_atom": null, "ideal_switching_field_upper_bound_MV_per_cm": null}, "ground_state": {"method": "r²SCAN", "program": "dft", "energy_above_hull_meV_per_atom": 30, "magnetic_order": "none"}, "notes_on_the_results": {"notes": ["This run failed a check, so its figures are only in these notes, as calculated, and aren't given as values. The non-polar structure that was found is so distant that, without a firm path to it, it says little of the polar well.", "No polarisation or barrier is given. The reference is a non-polar structure halfway to the reversed crystal, but it has no gap, or one under 0.15 eV, in r²SCAN (whose gaps are usually too narrow). Each atom is taken straight to a nearby place of its kind in the reversed copy, so routes on which a group turns far, and most on which layers slide, aren't tried.", "Relaxed with its symmetry held, the reference has space group C2/m, and came out 767 meV per atom above the crystal.", "With its own axes and origin, it has a = 4.567 Å, b = 4.42 Å, c = 4.835 Å and beta = 110.17°, with Mn at 2a (0, 0, 0), Al at 2c (0, 0, 0.5) and Si at 2b (0, 0.5, 0).", "The reference lies so high that it says little of how firmly the crystal is polar, and no depth is given for the polar well.", "The search found only far references, which take a large shear, or a shift of over 1.2 Å for some atom or 0.56 Å as a root mean square. A real crystal may well not switch by so long a route.", "The remaining notes are on the crystal's structure and ground state.", "The crystal lies 30 meV per atom above another structure of this formula, one from our own calculations in space group P4/nmm."]}, "run_times": {"this_property": ["r²SCAN relaxation, 2 runs (3 atoms): 15 s (845 k-points, 4 steps) and 20 s (512 k-points, 8 steps) on 4 vCPUs (Intel Xeon).", "r²SCAN relaxation (3 atoms, 4,875 k-points, 5 steps): 10 s on 16 vCPUs (AMD EPYC).", "Together these used 5.0 vCPU-minutes."]}}